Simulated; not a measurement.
{"material": "amorphous Hf₅₇Sc₄₃ oxide", "nominal_atomic_percent": {"Hf": 20.47, "O": 64.09, "Sc": 15.44}, "how_its_cells_were_made": "The learned potential PET-MAD-S 1.6 cooled 6 melts of about 103 atoms (starting temperature 3900 to 4500 K) at 86 to 300 K/ps, with its pressure corrected to DFT's, to 45% of their starting temperature, and then to 300 K in a few ps. VASP, in r²SCAN+rVV10 without spin, then relaxed each glass's atoms and volume at 0 K. Springs kept the hot anions from pairing. So fast a quench leaves more disorder than a real glass has, and the composition may really crystallise or unmix.", "cells": 6, "density": {"method": "The volume that VASP's r²SCAN+rVV10 gave after the learned potential's quench.", "known_error": "It was 4% from the measured density (root mean square) in 45 oxide glasses and dense films.", "g_per_cm3": 7.4}, "thermal_conductivity": {"method": "Calculated by the harmonic theory of Allen and Feldman, in r²SCAN+rVV10 without spin, by our plane-wave PAW DFT code. That relaxed each cell's atoms again at its volume, to 0.003 eV/Å, and found its force constants by perturbation theory, at 500 eV and Γ. They were interpolated to 4×4×4 wavevectors, with the long-ranged forces of the Born charges. A mode's diffusivity sums its couplings to the others by the heat flux, and we gave that sum's delta function a Gaussian's standard deviation of 1.1 meV, which is four spacings of the lower half of the modes. The modes have Bose–Einstein statistics, and the structure is frozen at every temperature. Anharmonicity, the long free paths of sound waves, any electrons' heat and a film's interfaces are left out.", "known_error": "It usually reads low, and it failed its check on films. For about 55 bulk oxide glasses at room temperature, it gave a median 0.8 of the measured value, and 0.65 to 1.1 for eight in ten. About a quarter of those were measured as diffusivities, which we multiplied by our own heat capacities. For 19 oxide and nitride films the median was 0.8 too, but that range was 0.5 to 1.6, and it predicted the changes between one laboratory's films no better than assuming none. In–Zn and In–Ga–Zn oxides read 0.45 to 0.75, and no oxide of Hf or Zr could be checked. Other temperatures are nearly unchecked, and the cold values can be much lower still, as Si₃N₄'s was at 100 K.", "numerical_tests": "In tests on three to fourteen oxide cells each, other k-points, a higher cutoff or HSE06 moved the value at 300 K by under 2%. Twice the atoms moved Al₂O₃'s by 2%, and SiO₂'s by −1 ± 8%. VASP's force constants, with our own sum, agreed within 3% in two cells.", "cautions": ["Some of these results are doubtful; see the notes after them."], "at_300_k_w_per_m_k": 0.923, "its_standard_error_over_the_cells": 0.02, "by_cell_at_300_k_w_per_m_k": {"1": 0.854, "2": 0.885, "3": 0.934, "4": 0.937, "5": 1.01, "6": 0.922}, "thermal_diffusivity_at_300_k_mm2_per_s": 0.354, "by_temperature_w_per_m_k": {"100 K": 0.424, "150 K": 0.611, "200 K": 0.752, "250 K": 0.852, "300 K": 0.923, "400 K": 1.01, "500 K": 1.06, "600 K": 1.09}, "notes_on_the_results": {"cautions": ["In cell 5, the Bragg reflections are near or over our limit for a glass, so there may be some crystalline order.", "In cell 5, some interpolated modes away from Γ are imaginary, and are left out.", "In cell 5, halving or doubling the Gaussian changes the value at 100 K by 16%."]}}, "minimum_thermal_conductivity": {"method": "Cahill and Pohl's formula, for comparison, with the speeds of sound from Voigt's averages of VASP's r²SCAN+rVV10 elastic constants. For those a learned potential proposed how the ions follow a strain.", "known_error": "For about 75 oxides and nitrides, the value at 300 K was a median 1.0 times the measured one, and 0.7 to 1.6 for eight in ten. Such cells' Young's moduli average about a fifth under the measured ones, so the speeds are probably a tenth low.", "longitudinal_and_transverse_speeds_km_per_s": [5.45, 2.81], "at_300_k_w_per_m_k": 1.0, "at_high_temperature_w_per_m_k": 1.2}, "thermodynamics": {"method": "Our harmonic sums over the same r²SCAN+rVV10 modes of our DFT code, at constant volume.", "known_error": "They weren't checked against measurements. They leave out anharmonicity, expansion, the glass transition and the configurational entropy.", "heat_capacity_j_per_g_k": {"100 K": 0.137, "150 K": 0.214, "200 K": 0.275, "250 K": 0.32, "300 K": 0.353, "400 K": 0.393, "500 K": 0.416, "600 K": 0.43}, "vibrational_entropy_at_300_k_j_per_k_and_mole_of_atoms": 19.2, "zero_point_energy_mev_per_atom": 68.1}, "vibrations": {"method": "Our sums over the same harmonic r²SCAN+rVV10 modes and Allen–Feldman diffusivities of our DFT code, with the cells pooled. A participation ratio is 1 where all atoms share a mode's energy equally.", "known_error": "They weren't checked against measurements. In four cells of various glasses, VASP's wavenumbers agreed within about 5 cm⁻¹ (root mean square). So small a cell describes the lowest band poorly, and overstates a localised mode's participation ratio.", "columns": ["per cent of the modes", "their mean diffusivity in mm²/s", "per cent of the conductivity at 300 K", "their mean participation ratio at Γ", "per cent of the infrared intensity at Γ, by the Born charges of every cell"], "by_wavenumber_per_cm": {"0 to 50": [1.2, 1.182, 5.3, 0.14, 0.1], "50 to 100": [6.7, 0.522, 12.8, 0.21, 0.8], "100 to 150": [9.2, 0.383, 12.7, 0.24, 1.4], "150 to 200": [8.2, 0.345, 10.0, 0.32, 3.0], "200 to 250": [7.9, 0.324, 8.6, 0.37, 7.4], "250 to 300": [7.9, 0.331, 8.5, 0.38, 11.5], "300 to 350": [8.5, 0.338, 8.8, 0.4, 13.5], "350 to 400": [8.1, 0.333, 7.8, 0.4, 18.2], "400 to 450": [8.0, 0.323, 6.9, 0.39, 14.1], "450 to 500": [7.5, 0.302, 5.6, 0.36, 10.3], "500 to 550": [7.0, 0.278, 4.4, 0.33, 7.7], "550 to 600": [5.4, 0.282, 3.1, 0.3, 4.7], "600 to 650": [4.3, 0.27, 2.2, 0.29, 2.7], "650 to 700": [3.6, 0.267, 1.6, 0.27, 1.8], "700 to 750": [3.3, 0.227, 1.1, 0.21, 1.4], "750 to 800": [2.5, 0.155, 0.5, 0.12, 1.2], "800 to 850": [0.6, 0.043, 0.0, 0.05, 0.2], "850 to 900": [0.1, 0.024, 0.0, 0.02, 0.1]}}, "dielectric_response": {"method": "Perturbation theory in r²SCAN+rVV10 by our DFT code, on a shifted 2×2×2 mesh, with the ions' part from the harmonic modes at Γ. One soft mode can dominate that part in a cell, so these are medians over every cell.", "known_error": "These weren't themselves checked against measurements. In 356 oxide cells both constants were a median 2% above those of a method in VASP, whose static constant erred by about 25% against measured oxides. That one was 1.6 to 1.8 times too high for five of nine films with much La or Zr, and only 0.4 to 0.6 of the four highest measured constants, those of Nb₂O₅, SrTa₂O₆, LaLuO₃ and a bismuth borate.", "electronic_dielectric_constant": 4.43, "static_dielectric_constant": 20.9, "mean_born_charges_e": {"Hf": 4.95, "O": -2.5, "Sc": 3.82}}, "notes_on_the_results": {"remarks": ["2 of the 6 melts showed Bragg peaks at first, and ended amorphous only when cooled again, faster."]}, "run_times": ["r²SCAN+rVV10 relaxation, perturbation theory with a field and Allen–Feldman sums in our DFT code, 6 runs (103 atoms): 739 to 921 s each on 16 vCPUs (AMD EPYC)."]}